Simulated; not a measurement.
{"formula": "KLiPbS2", "space_group": "C2/m", "property": "electric field gradients and quadrupole couplings", "method": {"name": "r²SCAN+rVV10", "program": "dft", "known_error": "In our tests on 74 crystals, 83 quadrupole couplings of various elements lay typically 10% from the measured ones, and within 25% four times in five, though small ones can be far off."}, "notes": ["The gradients are for atoms at rest. Vzz is the tensor's principal value of largest size. A coupling is the size of eQVzz/h, for the isotope's tabulated quadrupole moment Q (Stone, IAEA, INDC(NDS)-0833, 2021). A site's number counts its element's sites in the structure's order.", "Spin–orbit coupling is left out, which can move the gradients at and beside Pb. In our tests it moved some heavy elements' by next to nothing, and Bi's in Bi₂Se₃ by over half.", "We haven't compared a gradient at Pb with measurement, so the known error doesn't cover it.", "The remaining notes are on the crystal's structure and ground state.", "The gap in r²SCAN+rVV10 is typically 20 to 30% too narrow, by our tests.", "With spin–orbit coupling a gap in r²SCAN+rVV10 is usually too narrow, so it needn't be nearer the real one than the gap without."], "structure": {"cell": {"a": 14.752, "b": 4.152, "c": 8.552, "beta": 96.7}, "sites": [["K", "4i", 0.189, 0, 0.3005], ["Li", "4i", 0.1928, 0, 0.923], ["Pb", "4i", 0.4593, 0, 0.2563], ["S", "4i", 0.1415, 0, 0.6429], ["S", "4i", 0.3608, 0, 0.9778]], "relaxed_in": "r²SCAN+rVV10", "starting_structure": "a calculated one from the Alexandria database"}, "values": {"sites": {"K": {"Vzz_1e21_V_per_m2": -1.63, "asymmetry": 0.45, "isotope": "39K", "quadrupole_coupling_size_MHz": 2.38, "highest_NQR_line_MHz": 1.23}, "Li": {"Vzz_1e21_V_per_m2": -0.055, "asymmetry": 0.43, "Vzz_axis": "along b", "isotope": "7Li", "quadrupole_coupling_size_MHz": 0.053, "highest_NQR_line_MHz": 0.027}, "Pb": {"Vzz_1e21_V_per_m2": -28.6, "asymmetry": 0.1}, "S1": {"Vzz_1e21_V_per_m2": -7.4, "asymmetry": 0.47, "isotope": "33S", "quadrupole_coupling_size_MHz": 12.4, "highest_NQR_line_MHz": 6.44}, "S2": {"Vzz_1e21_V_per_m2": 7.57, "asymmetry": 0.15, "isotope": "33S", "quadrupole_coupling_size_MHz": 12.7, "highest_NQR_line_MHz": 6.37}}}, "ground_state": {"method": "r²SCAN+rVV10", "program": "dft", "energy_above_hull_meV_per_atom": 41, "magnetic_order": "none"}, "run_times": {"this_property": ["r²SCAN+rVV10 single point with electric field gradients (10 atoms, 162 k-points): 7 s on 16 vCPUs (AMD EPYC)."]}}